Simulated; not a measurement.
{"series": "Gd on Y's site in different crystals", "what_changes": "the host, in order of its band gap", "about": "These values are gathered from the members' own records, and the series may have further members that aren't given here. A pair of members is compared in the methods that have both. The methods disagree on it if two put it in opposite orders, each by more than any stated margin, and it's otherwise too close to tell if one is within that margin. Signs are counted likewise. A percentage is null where the mean size is within the margin. Agreement between methods doesn't show that they're right.", "quantities": [{"quantity": "formation energy from the elements at 0 K, with the Fermi level in mid-gap, in eV", "methods_and_checks": ["The guest comes from its element at 0 K, and any atom that it replaces returns to its own, so no compound limits their chemical potentials. The Fermi level is in the middle of HSE06's gap, and each method has its own lowest charge there. The elements have r²SCAN's structures and magnetic orders in each method, but for weak moments and moves worth under 0.05 eV, and any change that r²SCAN found in a larger supercell is added in each. Unless it's noted otherwise, the r²SCAN and rev-vdW-DF2 values are VASP's, shifted by our DFT code's difference from it on single points in r²SCAN. The HSE06 value comes from the same code and supercells as its levels, with no dispersion forces. The rev-vdW-DF2 value comes from single points in VASP on r²SCAN's structures and spins, at each charge within 0.5 eV of the lowest in r²SCAN. HSE06's and rev-vdW-DF2's formation energies haven't been checked against measurements."], "members": [{"member": "YAl3N4 (Cm)", "note": "HSE06's value rests on elemental Y, and a hybrid is poorly suited to a metal with partly filled d bands. The 4f electrons of Gd are held in the core, in the metal too, which may move all these values alike by some tenths of an eV. Its 4f electrons are held in the core.", "r²SCAN": 0.44, "HSE06": 0.53, "rev-vdW-DF2": 0.54}, {"member": "Y2O3 (Ia-3)", "note": "HSE06's value rests on elemental Y, and a hybrid is poorly suited to a metal with partly filled d bands. The shift of VASP's values is 0.24 eV upwards. The 4f electrons of Gd are held in the core, in the metal too, which may move all these values alike by some tenths of an eV. Its 4f electrons are held in the core.", "r²SCAN": 0.33, "HSE06": 0.37, "rev-vdW-DF2": 0.4}, {"member": "Y3Al5O12 (Ia-3d)", "note": "The shift of VASP's values is 0.23 eV upwards. The 4f electrons of Gd are held in the core, in the metal too, which may move all these values alike by some tenths of an eV. Its 4f electrons are held in the core.", "r²SCAN": 0.29, "rev-vdW-DF2": 0.36}, {"member": "YOF (R-3m)", "note": "HSE06's value rests on elemental Y, and a hybrid is poorly suited to a metal with partly filled d bands. The shift of VASP's values is 0.25 eV upwards. The 4f electrons of Gd are held in the core, in the metal too, which may move all these values alike by some tenths of an eV. Its 4f electrons are held in the core.", "r²SCAN": 0.23, "HSE06": 0.27, "rev-vdW-DF2": 0.31}], "agreement": {"margin": 0.1, "all methods": {"on_each_member's_sign": {"agree": 4, "disagree": 0}, "on_each_pair's_order": {"agree": 3, "disagree": 0, "too_close_to_tell": 3}}, "rev-vdW-DF2 against r²SCAN": {"on_each_member's_sign": {"agree": 4, "disagree": 0}, "on_each_pair's_order": {"agree": 3, "disagree": 0, "too_close_to_tell": 3}, "mean_difference": 0.08, "mean_absolute_difference_as_percent_of_the_mean_size": 24.8, "mean_absolute_difference_in_changes_between_members_as_percent_of_their_mean_size": 14.9}, "HSE06 against r²SCAN": {"on_each_member's_sign": {"agree": 3, "disagree": 0}, "on_each_pair's_order": {"agree": 2, "disagree": 0, "too_close_to_tell": 1}, "mean_difference": 0.0567, "mean_absolute_difference_as_percent_of_the_mean_size": 17.0, "mean_absolute_difference_in_changes_between_members_as_percent_of_their_mean_size": 23.8}}}]}